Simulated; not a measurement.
{"material": "Hf0.5Zr0.5O2 with Zn on 6.25% of the cation sites and W on 6.25% of the cation sites, stress-free", "series": ["Hf0.5Zr0.5O2 with 2 X on cation sites and 2 W on cation sites, in a cell of 32 formula units, stress-free: the element X changes", "Hf0.5Zr0.5O2 with n Zn on cation sites and n W on cation sites, in a cell of 32 formula units, stress-free: the number n changes", "Fluorite oxides with 2 Zn on cation sites and 2 W on cation sites, in a cell of 32 formula units, stress-free: the host changes"], "method": "Plane-wave PAW DFT in our DFT code, with static nuclei, in a neutral periodic cell of 32 formula units, Hf14Zr14Zn2W2O64. Structures were searched with the learned potential PET-MAD, which also proposed the steps, and relaxed on r²SCAN+rVV10's forces at the k-point (¼, ¼, ¼). Values in r²SCAN, PBEsol and LDA are each relaxed again in that functional, on its own lattice, and HSE06's are single points on the r²SCAN+rVV10 structures. Energies, gaps and charges are taken on four k-points that include Γ, after a search for lower electronic states, which also tries spin in the main method, and in the others if the gap is narrow. A gap is between the last filled and the first empty level there, a defect's included. The smooth cutoff is centred at 570 eV, or 510 eV in HSE06. The cell's edges are free and its angles held, but for the monoclinic phase's own. The polar phase's long axis is a, its polar and spacer layers alternate along b, and its polar axis is c. Space groups are those of the pure oxides. Each phase was tested for a plateau by relaxing its atoms further, towards 0.001 eV/Å, and then its cell if they moved, and any fall of over 0.5 meV per formula unit was kept. The cations are in one fixed quasi-random arrangement. Coordinations are Hoppe's effective ones, with their weighted bond lengths. The search for the tetragonal phase leans against forms in which Hf and Zr lose their eighth bond, and of two searches for a sevenfold phase, one that keeps it whole is preferred to one that half collapses. Two cells' levels are lined up by the mean electrostatic potential at their O atoms. There is no vibrational, surface or interface energy.", "known_errors": ["The checks against measurements give mean differences, for r²SCAN+rVV10 unless another method is named. Our marks were set beforehand. A value's is in brackets, and changes between compositions or stresses have to be within 50% of their size, with 80% going the right way.", "The polar phase's lattice constants, against measured ones of HfO2 with Ce, Y or Zr and of ZrO2: 0.6% off on 16 values (mark 1%). This met our marks.", "The HSE06 gap, against a film of Hf0.5Zr0.5O2: 6% too high on 1 value (mark 10%). This met our marks.", "The tetragonal phase's energy over the monoclinic's at 0 K, against the heats of that change in hot HfO2 and ZrO2: 28% too high on 2 values (mark 30%); the change is 98% off. This missed our marks.", "Whether the dopants with which one lab found a high remanent polarisation (Y, La, Sr, Ba, Nd, Sm and Er) favour polar over monoclinic HfO2, at 6.25%, more than those with a low one (Al, Ga, In, Mg, Co and Ni): 42 of 42 pairs go the right way. This met our marks. The order within either group wasn't tested.", "Which way HfO2's phases move with more Y, Sr, Ba, Mg or Ce, against experiment: 5 of 6 go the right way. This met our marks. The wrong one is Mg's.", "Other dopants weren't checked, nor the effects of vacancies or strain.", "VASP's r²SCAN+rVV10 differs by 6% on 23 energies (of 36 meV per formula unit on average).", "In undoped crystals, on 33 energies (of 47 meV per formula unit on average), the differences from the RPA are 6% for r²SCAN+rVV10, 33% for r²SCAN, 13% for PBEsol, 35% for LDA and 50% for HSE06.", "A doped cell's stress-free phases are searched twice, the second time harder. So a lower form may remain.", "Another quasi-random arrangement of the dopants changed 84 energies between phases by 24% on average, and 28 meV per formula unit at most."], "doubts": ["Some of these results are doubtful; see the notes after them."], "energy_over_the_polar_phase_meV_per_formula_unit": {"monoclinic (P2₁/c)": {"r²SCAN+rVV10": -33.0, "r²SCAN": -49.0, "PBEsol": -50.3, "LDA": -38.7, "HSE06": -59.3, "methods_agree_on_the_sign": "yes"}, "antipolar orthorhombic (Pbca)": {"r²SCAN+rVV10": -9.2, "r²SCAN": -4.2, "PBEsol": -6.7, "LDA": -9.1, "HSE06": -1.2, "methods_agree_on_the_sign": "too close to tell"}, "tetragonal (P4₂/nmc)": {"r²SCAN+rVV10": 26.1, "r²SCAN": 19.6, "PBEsol": 23.1, "LDA": 23.4, "HSE06": 19.4, "methods_agree_on_the_sign": "yes"}, "non-polar orthorhombic (Pbcn)": {"r²SCAN+rVV10": 58.3, "r²SCAN": 18.3, "PBEsol": 56.5, "HSE06": -5.7, "methods_agree_on_the_sign": "no among these, but there is no value in LDA"}}, "lowest_of_these": {"r²SCAN+rVV10": "monoclinic", "r²SCAN": "monoclinic", "PBEsol": "monoclinic", "LDA": "monoclinic", "HSE06": "monoclinic"}, "r²SCAN+rVV10_over_the_polar_phase_in_two_other_quasi_random_arrangements_searched_once_meV_per_formula_unit": [{"monoclinic": -44.6, "antipolar": -11.9, "tetragonal": -6.7}, {"monoclinic": -24.3, "antipolar": -12.3, "Pbcn": 46.6}], "changes": {"from": "Hf0.5Zr0.5O2, stress-free", "the monoclinic (P2₁/c) phase's energy over the polar phase's, in meV per formula unit": {"r²SCAN+rVV10": 5.9, "r²SCAN": 6.7, "PBEsol": 6.1, "LDA": 5.5, "HSE06": 6.3, "methods_agree_on_the_sign": "yes"}, "the antipolar orthorhombic (Pbca) phase's energy over the polar phase's, in meV per formula unit": {"r²SCAN+rVV10": 7.6, "r²SCAN": 8.8, "PBEsol": 7.3, "LDA": 6.8, "HSE06": 9.3, "methods_agree_on_the_sign": "yes"}, "the tetragonal (P4₂/nmc) phase's energy over the polar phase's, in meV per formula unit": {"r²SCAN+rVV10": -27.8, "r²SCAN": -36.8, "PBEsol": -27.4, "LDA": -15.8, "HSE06": -34.8, "methods_agree_on_the_sign": "yes"}, "the non-polar orthorhombic (Pbcn) phase's energy over the polar phase's, in meV per formula unit": {"r²SCAN+rVV10": -30.0, "r²SCAN": -28.2, "PBEsol": -29.0, "HSE06": -25.2, "methods_agree_on_the_sign": "yes among these, but there is no value in LDA"}, "the polar phase's gap, in eV": {"r²SCAN+rVV10": -1.73, "r²SCAN": -1.68, "PBEsol": -1.51, "LDA": -1.58, "HSE06": -1.77, "methods_agree_on_the_sign": "yes"}, "the polar phase's last filled and first empty levels, in eV": {"HSE06": [0.19, -1.57]}}, "phases": {"polar orthorhombic (Pca2₁)": {"search": "PET-MAD relaxed 51 starts, of which 51 kept this phase, and r²SCAN+rVV10 refined 2.", "r²SCAN+rVV10": {"a_b_c_A": [5.243, 5.017, 5.052], "volume_per_cation_site_A3": 33.22, "by_element": {"Zn": {"coordination": 5.4, "bond_A": 2.115, "bader_charge_e": 1.41}, "Hf": {"coordination": 6.6, "bond_A": 2.125, "bader_charge_e": 2.73}, "Zr": {"coordination": 6.6, "bond_A": 2.139, "bader_charge_e": 2.69}, "W": {"coordination": 6.3, "bond_A": 1.968, "bader_charge_e": 3.14}, "O": {"coordination": 3.3, "bond_A": 2.114, "bader_charge_e": -1.33}}, "mean_anion_shifts_from_fluorite_A": {"tetragonal_along_a": 0.362, "polar_along_c": 0.276, "antipolar_along_c": 0.285}, "rms_shift_from_the_pure_phase_A": 0.1}, "r²SCAN": {"a_b_c_A": [5.263, 5.029, 5.067]}, "PBEsol": {"a_b_c_A": [5.236, 5.014, 5.047]}, "LDA": {"a_b_c_A": [5.188, 4.975, 5.003]}, "gap_eV": {"r²SCAN+rVV10": 2.85, "r²SCAN": 2.9, "PBEsol": 2.52, "LDA": 2.47, "HSE06": 3.95}}, "monoclinic (P2₁/c)": {"search": "PET-MAD relaxed 51 starts, of which 51 kept this phase, and r²SCAN+rVV10 refined 2.", "r²SCAN+rVV10": {"a_b_c_A": [5.259, 5.095, 5.186], "angles_deg": [90.0, 90.0, 99.1], "volume_per_cation_site_A3": 34.3, "by_element": {"Zn": {"coordination": 4.8, "bond_A": 2.066, "bader_charge_e": 1.41}, "Hf": {"coordination": 6.7, "bond_A": 2.123, "bader_charge_e": 2.72}, "Zr": {"coordination": 6.6, "bond_A": 2.134, "bader_charge_e": 2.68}, "W": {"coordination": 6.3, "bond_A": 1.966, "bader_charge_e": 3.14}, "O": {"coordination": 3.3, "bond_A": 2.112, "bader_charge_e": -1.32}}}, "r²SCAN": {"a_b_c_A": [5.3, 5.12, 5.181], "angles_deg": [90.0, 90.0, 99.3]}, "PBEsol": {"a_b_c_A": [5.268, 5.1, 5.174], "angles_deg": [90.0, 90.0, 99.5]}, "LDA": {"a_b_c_A": [5.209, 5.053, 5.142], "angles_deg": [90.0, 90.0, 99.4]}, "gap_eV": {"r²SCAN+rVV10": 2.84, "r²SCAN": 2.87, "PBEsol": 2.51, "LDA": 2.45, "HSE06": 3.95}, "last_filled_and_first_empty_levels'_shifts_from_the_polar_phase_eV": {"HSE06": [-0.03, -0.04]}}, "antipolar orthorhombic (Pbca)": {"search": "PET-MAD relaxed 51 starts, of which 51 kept this phase, and r²SCAN+rVV10 refined 2.", "r²SCAN+rVV10": {"a_b_c_A": [5.217, 4.992, 5.055], "volume_per_cation_site_A3": 32.91, "by_element": {"Zn": {"coordination": 5.9, "bond_A": 2.149, "bader_charge_e": 1.42}, "Hf": {"coordination": 6.8, "bond_A": 2.13, "bader_charge_e": 2.73}, "Zr": {"coordination": 6.7, "bond_A": 2.141, "bader_charge_e": 2.69}, "W": {"coordination": 6.6, "bond_A": 1.979, "bader_charge_e": 3.14}, "O": {"coordination": 3.3, "bond_A": 2.118, "bader_charge_e": -1.33}}}, "r²SCAN": {"a_b_c_A": [5.228, 5.007, 5.07]}, "PBEsol": {"a_b_c_A": [5.212, 4.989, 5.05]}, "LDA": {"a_b_c_A": [5.172, 4.948, 5.005]}, "gap_eV": {"r²SCAN+rVV10": 2.79, "r²SCAN": 2.81, "PBEsol": 2.45, "LDA": 2.4, "HSE06": 3.88}, "last_filled_and_first_empty_levels'_shifts_from_the_polar_phase_eV": {"HSE06": [0.0, -0.07]}}, "tetragonal (P4₂/nmc)": {"search": "PET-MAD relaxed 67 starts, of which 64 kept this phase, and r²SCAN+rVV10 refined 8.", "r²SCAN+rVV10": {"a_b_c_A": [5.231, 5.058, 5.057], "volume_per_cation_site_A3": 33.45, "by_element": {"Zn": {"coordination": 4.2, "bond_A": 2.014, "bader_charge_e": 1.39}, "Hf": {"coordination": 6.2, "bond_A": 2.12, "bader_charge_e": 2.73}, "Zr": {"coordination": 6.3, "bond_A": 2.133, "bader_charge_e": 2.69}, "W": {"coordination": 5.4, "bond_A": 1.91, "bader_charge_e": 3.14}, "O": {"coordination": 3.0, "bond_A": 2.098, "bader_charge_e": -1.33}}, "rms_shift_from_the_pure_phase_A": 0.23, "share_of_Hf_and_Zr_with_eight_bonds_of_those_that_vacancies_allow": 0.71}, "r²SCAN": {"a_b_c_A": [5.276, 5.073, 5.086]}, "PBEsol": {"a_b_c_A": [5.241, 5.055, 5.075]}, "LDA": {"a_b_c_A": [5.149, 5.014, 5.009]}, "gap_eV": {"r²SCAN+rVV10": 3.21, "r²SCAN": 3.25, "PBEsol": 2.84, "LDA": 2.81, "HSE06": 4.29}, "last_filled_and_first_empty_levels'_shifts_from_the_polar_phase_eV": {"HSE06": [-0.14, 0.2]}}, "non-polar orthorhombic (Pbcn)": {"search": "PET-MAD relaxed 51 starts, of which 51 kept this phase, and r²SCAN+rVV10 refined 2.", "r²SCAN+rVV10": {"a_b_c_A": [5.67, 4.929, 5.18], "volume_per_cation_site_A3": 36.2, "by_element": {"Zn": {"coordination": 5.6, "bond_A": 2.104, "bader_charge_e": 1.42}, "Hf": {"coordination": 5.7, "bond_A": 2.073, "bader_charge_e": 2.73}, "Zr": {"coordination": 5.7, "bond_A": 2.091, "bader_charge_e": 2.7}, "W": {"coordination": 5.6, "bond_A": 1.908, "bader_charge_e": 3.17}, "O": {"coordination": 2.8, "bond_A": 2.063, "bader_charge_e": -1.33}}}, "r²SCAN": {"a_b_c_A": [5.728, 4.919, 5.209]}, "PBEsol": {"a_b_c_A": [5.692, 4.916, 5.182]}, "gap_eV": {"r²SCAN+rVV10": 2.92, "r²SCAN": 3.0, "PBEsol": 2.63, "HSE06": 4.07}, "last_filled_and_first_empty_levels'_shifts_from_the_polar_phase_eV": {"HSE06": [-0.06, 0.06]}}}, "r²SCAN+rVV10_structure_of_the_polar_phase": {"cell_A": [[10.486, 0.0, 0.0], [0.0, 10.033, 0.0], [0.0, 0.0, 10.103]], "fractional_positions": {"Zn": "0.0144 0.9976 0.0116; 0.5250 0.4907 0.5077", "Hf": "0.0189 0.0109 0.4969; 0.9855 0.2364 0.7499; 0.0122 0.5090 0.5013; 0.9820 0.7461 0.2547; 0.2698 0.2436 0.4976; 0.2640 0.7426 0.5013; 0.4888 0.2471 0.2576; 0.4844 0.2406 0.7497; 0.5162 0.5077 0.9976; 0.4861 0.7381 0.2508; 0.7378 0.0120 0.7555; 0.7678 0.2415 0.0002; 0.7679 0.2414 0.5005; 0.7698 0.7483 0.0019", "Zr": "0.9845 0.2385 0.2461; 0.0118 0.5105 0.9996; 0.9803 0.7481 0.7544; 0.2338 0.0114 0.2442; 0.2303 0.0107 0.7516; 0.2611 0.2386 0.9928; 0.2328 0.5053 0.7499; 0.2677 0.7483 0.9930; 0.5139 0.0093 0.0031; 0.5137 0.0089 0.4941; 0.7371 0.0119 0.2462; 0.7307 0.5101 0.2527; 0.7331 0.5057 0.7483; 0.7617 0.7413 0.4990", "W": "0.2312 0.5133 0.2489; 0.4857 0.7342 0.7413", "O": "0.1369 0.1563 0.1291; 0.1204 0.1472 0.3754; 0.1328 0.1451 0.6218; 0.1239 0.1524 0.8693; 0.0713 0.4230 0.1919; 0.1886 0.4177 0.4174; 0.0671 0.4081 0.6770; 0.1850 0.4164 0.9336; 0.1458 0.6417 0.1333; 0.1123 0.6427 0.3746; 0.1374 0.6409 0.6241; 0.1142 0.6459 0.8781; 0.0708 0.9086 0.1906; 0.1873 0.9105 0.4317; 0.0712 0.9066 0.6728; 0.1852 0.9114 0.9274; 0.3848 0.1228 0.1264; 0.3684 0.1050 0.3740; 0.3829 0.1030 0.6242; 0.3690 0.1029 0.8753; 0.3102 0.3629 0.1904; 0.4327 0.3380 0.4314; 0.3159 0.3390 0.6786; 0.4299 0.3428 0.9284; 0.3793 0.5996 0.1243; 0.3440 0.6127 0.3598; 0.3973 0.6132 0.6212; 0.3712 0.6110 0.8654; 0.3268 0.8485 0.1656; 0.4327 0.8367 0.4292; 0.3233 0.8295 0.6882; 0.4407 0.8359 0.9143; 0.6345 0.1477 0.1256; 0.6181 0.1456 0.3745; 0.6333 0.1365 0.6265; 0.6132 0.1468 0.8772; 0.5640 0.4105 0.1754; 0.6876 0.4043 0.4248; 0.5694 0.4074 0.6902; 0.6847 0.4159 0.9342; 0.6306 0.6468 0.1210; 0.6150 0.6463 0.3755; 0.6286 0.6565 0.6357; 0.6058 0.6527 0.8694; 0.5661 0.9111 0.1844; 0.6833 0.9137 0.4350; 0.5575 0.8938 0.6888; 0.6836 0.9158 0.9354; 0.8831 0.1059 0.1207; 0.8696 0.1070 0.3732; 0.8861 0.1020 0.6230; 0.8590 0.1180 0.8671; 0.8224 0.3453 0.1764; 0.9377 0.3383 0.4323; 0.8182 0.3394 0.6774; 0.9363 0.3432 0.9289; 0.8877 0.6121 0.1262; 0.8659 0.6049 0.3768; 0.8821 0.6065 0.6256; 0.8610 0.6076 0.8773; 0.8146 0.8387 0.1838; 0.9324 0.8406 0.4320; 0.8125 0.8428 0.6819; 0.9299 0.8430 0.9284"}}, "notes_on_the_results": {"doubts": ["Of the Hf and Zr that could have eight bonds in the tetragonal cell, fewer keep them in r²SCAN (39%) and PBEsol (39%) than in r²SCAN+rVV10 (71%). So that cell has distorted there, and part of the difference between the functionals is one of structure.", "In LDA, the Pbcn phase relaxed to a structure nearer to the tetragonal phase. It ended 0.22 Å rms from the pure tetragonal phase, with 0 atoms over 0.7 Å from its sites, and 10% of the way to the polar phase."]}, "run_times": ["one phase's search with PET-MAD, and its r²SCAN+rVV10 relaxations in our DFT code, 20 runs (96 atoms): 144 to 1,123 s each on 8 vCPUs (AMD EPYC, AMD EPYC 9755, Intel Xeon).", "tighter r²SCAN+rVV10 relaxations of the phases in our DFT code, 13 runs (96 atoms): 53 to 92 s each on 8 vCPUs (AMD EPYC 9755).", "r²SCAN+rVV10 single points in our DFT code, with a search for lower electronic states and Bader charges (96 atoms): 2,062 s on 8 vCPUs (AMD EPYC 9755).", "the phases, bands and saddle relaxed again in r²SCAN, in our DFT code, with steps from PET-MAD (96 atoms): 2,872 s on 8 vCPUs (AMD EPYC 9755).", "tighter r²SCAN relaxations of the phases in our DFT code (96 atoms): 290 s on 8 vCPUs (AMD EPYC 9755).", "r²SCAN single points in our DFT code, with a search for lower electronic states (96 atoms): 841 s on 8 vCPUs (AMD EPYC 9755).", "the phases, bands and saddle relaxed again in PBEsol, in our DFT code, with steps from PET-MAD (96 atoms): 1,821 s on 8 vCPUs (AMD EPYC 9755).", "tighter PBEsol relaxations of the phases in our DFT code (96 atoms): 240 s on 8 vCPUs (AMD EPYC 9755).", "PBEsol single points in our DFT code, with a search for lower electronic states (96 atoms): 263 s on 8 vCPUs (AMD EPYC 9755).", "the phases, bands and saddle relaxed again in LDA, in our DFT code, with steps from PET-MAD (96 atoms): 3,257 s on 8 vCPUs (AMD EPYC 9755).", "tighter LDA relaxations of the phases in our DFT code (96 atoms): 152 s on 8 vCPUs (AMD EPYC 9755).", "LDA single points in our DFT code, with a search for lower electronic states (96 atoms): 149 s on 8 vCPUs (AMD EPYC 9755).", "HSE06 single points in our DFT code, with a search for lower electronic states, 2 runs (96 atoms): 80 to 85 s each on one H100.", "r²SCAN+rVV10 single points in our DFT code, with a search for lower electronic states, 3 runs (96 atoms): 255 to 351 s each on 8 vCPUs (AMD EPYC 9755, Intel Xeon 6975P-C)."]}